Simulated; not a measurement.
{"formula": "Ba2In2O5", "space_group": "I-42m", "property": "band gap", "method": {"name": "HSE06, without phonons or spin–orbit coupling, but for the values that name the coupling", "program": "dft", "known_error": "In our tests on 31 oxides and halides of Zn, Cd, Ga, In, Ge, Sn or Sb, HSE06's gap was nearly always narrower than the measured one, by 0.55 eV on average."}, "notes": ["Coordinates of k are in the reciprocal axes of the conventional cell."], "caution": "The crystal's structure or ground state is in some doubt; see the notes after the results.", "values": {"band_gap_eV": 3.01, "gap_type": "indirect", "valence_top_at": "zone-boundary point k = (0, 0, 1)", "conduction_bottom_at": "Γ", "least_direct_gap_eV": 3.31, "least_direct_gap_at": "Γ", "band_gap_with_spin_orbit_eV": 3.01}, "measured": ["Measured on Ba2In2O5 (Ima2): optical gap 2.94 eV (at an unstated temperature, by diffuse reflectance spectroscopy, on a polycrystal)."], "structure": {"cell": {"a": 5.813, "c": 9.261}, "sites": [["Ba", "4c", 0, 0.5, 0], ["In", "4e", 0, 0, 0.2228], ["O", "2a", 0, 0, 0], ["O", "8i", 0.2252, 0.2252, 0.3172]], "relaxed_in": "r²SCAN", "starting_structure": "a calculated one from the Alexandria database"}, "ground_state": {"method": "r²SCAN", "program": "dft", "energy_above_hull_meV_per_atom": 71, "band_gap_eV": 2.03, "magnetic_order": "none"}, "notes_on_the_results": {"notes": ["Spin–orbit coupling doesn't change the gap in r²SCAN on this structure, and so is taken not to change HSE06's.", "The remaining notes are on the crystal's structure and ground state.", "Another structure of this formula, one from the Materials Project in space group Ima2, lies 70 meV per atom below the crystal."]}, "run_times": {"this_property": ["HSE06 single point with band energies (9 atoms, 75 k-points, bands at 5 k-points): 18 s on 16 vCPUs (AMD EPYC).", "r²SCAN+SOC single point with band energies (9 atoms, 75 k-points, with a search for the band edges over many further k-points): 21 s on 16 vCPUs (AMD EPYC).", "Together these used 10 vCPU-minutes.", "Of these, the runs added for a study of the band edges with spin–orbit coupling (methods run: r²SCAN+SOC) used 5.6 vCPU-minutes.", "A calculation may also rest on runs that weren't added for it."]}}